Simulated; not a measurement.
{"material": "amorphous SiO₂/largely crystalline HfO₂ with an oxide layer of 75% Po and 25% Ga", "family": "dipole layers between amorphous silica and largely crystalline hafnia", "design": {"dopant": "Po", "codopant": "Ga", "share": 25}, "added_cations_1e14_per_cm2": {"Ga": 1.81, "Po": 5.44}, "method": "Learned potentials made this structure. NEP89 quenched the two films, and PET-MAD relaxed them, and then, with every mass set to 25 u, melted the middle of the stack at 5000 K, held it at 3200 K for 4.5 ps, cooled it to 1400 K in 9 ps and then to 100 K, and relaxed it. r²SCAN at 500 eV (PAW, Γ point, dipole correction) then relaxed it for up to 12 steps, towards 0.12 eV/Å. Atoms tagged 0 stayed where the potentials put them, and those tagged 2 moved as one body. The undoped stacks' and crystalline oxides' values were calculated beforehand in the DFT code, with the same PAW files. A threshold shift is the vacuum step of a blank, which is the same stack with a layer of HfO₂, less this stack's.", "check_against_measurements": "This method missed its check: for six elements, differences between mean shifts were 0.32 V off, where 0.25 was allowed and predicting no change gives 0.44. That supports a large change's direction, and not its size. The other quantities are unchecked. No measured shift was compared for Ga. No measured shift was compared for Po.", "limits": "There is no silicon channel, gate metal or fixed charge, and the layer was put at the interface by hand. The potentials have no explicit long-range electrostatics. PET-MAD's energies favour large dipoles more than r²SCAN's do, so it probably exaggerates differences between layers. The slab's free faces can set its gap. The melt's height is fixed by an assumed volume for each oxide, which the added thickness mostly repeats.", "note": "This is one small glass. Its step scatters from glass to glass by 0.6 to 1.2 V, depending on the layer, so only the mean of many is a prediction. A state's shares are as the DFT code divides it among the atoms, and another division would give other shares.", "zero_of_the_shifts": "The blank only adds HfO₂ to HfO₂, which should shift nothing, yet its vacuum step lies 0.26 ± 0.05 V from that of the stack with no layer, for an unknown cause. So the zero of these shifts is unsure by about that much, and those from the blank were mostly more negative than the measured ones.", "threshold_shift_of_all_cells_V": {"mean": -0.705, "standard_error": 0.066, "cells": 123, "mean_from_the_stack_with_no_layer": -0.446}, "r2SCAN": {"vacuum_step_hafnia_less_silica_eV": -0.265, "slab_gap_eV": 2.51, "highest_filled_state_shares": {"O": 0.95, "Si": 0.0, "Hf": 0.05, "Po": 0.0, "Ga": 0.0}, "lowest_empty_state_shares": {"O": 0.48, "Si": 0.0, "Hf": 0.07, "Po": 0.43, "Ga": 0.01}, "threshold_shift_V": -1.56, "largest_force_left_eV_per_angstrom": 0.665, "dopants": {"Ga": {"effective_coordination_number": 3.88, "oxygen_bond_angstrom": 1.845, "share_of_its_oxygens_on_Si": 0.38, "share_of_its_oxygens_on_Hf": 0.62}, "Po": {"effective_coordination_number": 3.73, "oxygen_bond_angstrom": 2.093, "share_of_its_oxygens_on_Si": 0.3, "share_of_its_oxygens_on_Hf": 0.7}}, "Si_O_Si_bridges": 43, "oxygens_on_one_Si": 10, "O_O_bonds": 0}, "structure_from_the_learned_potentials": {"cell_angstrom": [10.5, 10.5, 29.0], "elements": "O Si O O O O O O Si Si O O O Si O O O Si O O Si O O O Si Si O Si Si Si Si O O O O O O Si Si O Si O Si O O O O O Si Si O O O Si O O O Si O O Si O Si O O Si Si O O O O O Hf O O O Hf O O O O O O O O O Hf O Hf O O O O O O O Hf O O O O O Hf O Hf O O O Hf O Hf Hf Hf O O O Hf O Hf Hf O O O Hf Hf O Hf O Hf O O Hf O O O Hf O Hf Hf Hf O Hf O O Po O Ga O O O O Ga O O O O Po O O O O Po Po O Po O Po", "tags": "11000011000111110101000110110001100010001001010111000100100101010110100021211122221122221212212211122111121222221212111121122122212211111212211111111111111111111111111", "positions_angstrom": [[9.06, 4.403, 12.181], [0.733, 1.218, 9.243], [7.84, 9.416, 5.565], [8.157, 5.403, 7.354], [1.144, 0.239, 5.811], [3.814, 4.537, 5.552], [7.379, 8.709, 9.956], [6.817, 0.831, 9.606], [5.002, 1.686, 6.087], [2.759, 5.348, 6.514], [5.724, 2.92, 5.341], [4.119, 2.305, 12.531], [4.949, 9.563, 10.172], [4.443, 8.977, 11.608], [6.63, 2.771, 13.51], [4.108, 7.363, 11.45], [7.448, 3.324, 8.862], [9.538, 5.479, 11.124], [1.737, 1.59, 7.933], [3.131, 9.766, 12.033], [8.158, 5.497, 5.726], [0.932, 2.723, 5.613], [3.029, 6.828, 5.933], [9.045, 5.174, 9.64], [1.621, 10.386, 12.004], [9.995, 9.21, 8.617], [9.95, 8.669, 10.106], [1.254, 3.666, 10.986], [6.322, 9.556, 6.131], [4.019, 7.942, 6.549], [8.679, 4.283, 8.404], [5.436, 5.737, 9.844], [0.68, 5.221, 10.869], [1.177, 5.092, 6.413], [6.14, 9.698, 7.748], [0.122, 8.522, 5.568], [2.2, 7.881, 14.394], [4.744, 5.787, 8.411], [5.435, 4.437, 5.796], [9.903, 0.354, 8.666], [5.14, 6.099, 11.394], [5.652, 0.36, 5.47], [0.051, 3.935, 6.191], [4.375, 4.741, 11.922], [9.838, 3.474, 7.586], [5.25, 2.834, 10.14], [8.956, 8.503, 7.604], [1.377, 0.259, 10.408], [0.627, 8.257, 13.976], [6.247, 2.249, 8.995], [4.578, 7.365, 7.985], [5.369, 8.294, 5.717], [9.338, 4.465, 5.237], [8.624, 8.417, 10.989], [8.583, 6.984, 5.326], [2.973, 9.179, 6.458], [0.366, 2.604, 10.108], [1.333, 9.26, 6.415], [5.412, 1.902, 7.632], [2.751, 3.403, 10.406], [9.041, 8.372, 5.982], [7.387, 8.011, 16.107], [1.845, 1.586, 6.314], [8.895, 6.913, 11.494], [5.596, 4.886, 7.358], [4.14, 3.259, 11.208], [6.326, 9.781, 9.345], [3.397, 1.702, 5.904], [0.698, 9.182, 12.646], [3.217, 5.222, 8.097], [0.969, 8.95, 7.972], [6.674, 5.241, 5.097], [6.535, 7.614, 23.477], [4.18, 2.238, 20.282], [10.491, 5.876, 23.85], [9.982, 6.116, 16.488], [8.605, 3.531, 13.865], [1.35, 2.656, 19.91], [2.433, 9.372, 23.897], [5.238, 9.363, 23.846], [2.752, 4.116, 22.073], [0.032, 4.127, 21.887], [1.406, 8.56, 19.508], [7.937, 2.688, 16.034], [2.434, 5.866, 23.891], [8.008, 0.617, 22.086], [6.534, 0.615, 23.473], [7.68, 9.368, 23.903], [1.384, 0.729, 19.836], [0.038, 0.618, 21.89], [3.222, 9.884, 15.969], [10.484, 2.379, 23.841], [2.757, 0.617, 22.082], [2.983, 0.637, 18.577], [5.288, 7.608, 21.888], [8.01, 7.621, 22.092], [3.644, 1.153, 16.742], [8.383, 9.323, 12.296], [3.956, 9.325, 20.242], [5.281, 4.113, 21.881], [2.428, 2.371, 23.892], [1.522, 3.764, 12.632], [4.986, 0.498, 19.654], [6.719, 9.802, 19.683], [6.987, 0.992, 16.188], [0.04, 7.633, 21.897], [10.205, 8.75, 15.186], [8.004, 4.123, 22.08], [3.872, 5.866, 22.364], [7.675, 2.368, 23.892], [9.122, 5.871, 22.376], [1.284, 4.12, 23.47], [3.623, 8.023, 15.968], [5.287, 0.61, 21.886], [10.343, 0.621, 18.741], [5.237, 5.859, 23.842], [3.235, 7.634, 19.278], [5.029, 7.234, 14.77], [10.159, 7.634, 19.766], [6.739, 8.788, 17.969], [5.233, 2.366, 23.839], [8.016, 10.443, 17.529], [4.82, 8.009, 17.81], [1.29, 7.621, 23.48], [1.284, 0.62, 23.475], [3.791, 6.037, 20.162], [3.873, 9.367, 22.369], [7.68, 5.864, 23.901], [9.117, 2.372, 22.367], [6.95, 4.745, 17.996], [10.49, 9.379, 23.861], [3.868, 2.367, 22.362], [6.595, 1.916, 19.225], [10.354, 3.329, 14.802], [2.546, 5.144, 14.92], [10.376, 3.993, 19.812], [5.17, 1.503, 15.306], [6.53, 4.116, 23.469], [8.471, 0.615, 19.479], [9.126, 9.372, 22.381], [2.758, 7.619, 22.085], [8.384, 4.511, 16.766], [2.771, 2.331, 15.222], [7.279, 10.376, 14.568], [7.264, 0.645, 12.674], [0.228, 6.699, 13.499], [9.228, 7.85, 16.419], [8.927, 1.637, 13.012], [1.414, 1.148, 12.924], [5.455, 0.148, 17.46], [10.031, 3.89, 17.805], [1.297, 2.509, 14.09], [5.612, 9.109, 12.737], [8.77, 7.907, 18.226], [9.337, 5.819, 20.298], [0.993, 5.768, 19.031], [2.124, 5.929, 13.177], [6.395, 6.306, 12.332], [2.459, 7.027, 17.274], [9.078, 2.444, 20.254], [9.242, 9.384, 20.333], [4.724, 3.204, 14.313], [1.256, 5.231, 17.068], [7.895, 5.154, 14.916], [5.463, 3.718, 19.2], [4.494, 2.964, 17.556], [6.793, 7.664, 13.944]]}, "structure_after_r2SCAN": {"cell_angstrom": [10.5, 10.5, 29.0], "elements": "O Si O O O O O O Si Si O O O Si O O O Si O O Si O O O Si Si O Si Si Si Si O O O O O O Si Si O Si O Si O O O O O Si Si O O O Si O O O Si O O Si O Si O O Si Si O O O O O Hf O O O Hf O O O O O O O O O Hf O Hf O O O O O O O Hf O O O O O Hf O Hf O O O Hf O Hf Hf Hf O O O Hf O Hf Hf O O O Hf Hf O Hf O Hf O O Hf O O O Hf O Hf Hf Hf O Hf O O Po O Ga O O O O Ga O O O O Po O O O O Po Po O Po O Po", "tags": "11000011000111110101000110110001100010001001010111000100100101010110100021211122221122221212212211122111121222221212111121122122212211111212211111111111111111111111111", "positions_angstrom": [[9.097, 4.36, 12.122], [0.75, 1.183, 9.229], [7.84, 9.416, 5.565], [8.157, 5.403, 7.354], [1.144, 0.239, 5.811], [3.814, 4.537, 5.552], [7.466, 8.74, 9.963], [6.826, 0.82, 9.603], [5.002, 1.686, 6.087], [2.759, 5.348, 6.514], [5.724, 2.92, 5.341], [4.073, 2.233, 12.505], [5.023, 9.459, 10.191], [4.58, 8.904, 11.676], [6.582, 2.881, 13.384], [4.205, 7.276, 11.529], [7.448, 3.324, 8.862], [9.562, 5.465, 11.097], [1.737, 1.59, 7.933], [3.256, 9.744, 12.013], [8.158, 5.497, 5.726], [0.932, 2.723, 5.613], [3.029, 6.828, 5.933], [9.049, 5.217, 9.612], [1.73, 10.296, 11.936], [9.995, 9.21, 8.617], [9.998, 8.662, 10.104], [1.225, 3.582, 10.941], [6.322, 9.556, 6.131], [4.019, 7.942, 6.549], [8.679, 4.283, 8.404], [5.445, 5.69, 9.817], [0.697, 5.157, 10.818], [1.177, 5.092, 6.413], [6.14, 9.698, 7.748], [0.122, 8.522, 5.568], [2.426, 7.689, 14.161], [4.744, 5.787, 8.411], [5.435, 4.437, 5.796], [9.903, 0.354, 8.666], [5.182, 5.979, 11.377], [5.652, 0.36, 5.47], [0.051, 3.935, 6.191], [4.308, 4.672, 11.866], [9.838, 3.474, 7.586], [5.243, 2.8, 10.125], [8.956, 8.503, 7.604], [1.467, 0.24, 10.362], [0.849, 8.13, 13.837], [6.258, 2.231, 8.992], [4.578, 7.365, 7.985], [5.369, 8.294, 5.717], [9.338, 4.465, 5.237], [8.687, 8.432, 11.016], [8.583, 6.984, 5.326], [2.973, 9.179, 6.458], [0.315, 2.542, 10.086], [1.333, 9.26, 6.415], [5.412, 1.902, 7.632], [2.72, 3.3, 10.367], [9.041, 8.372, 5.982], [7.679, 7.825, 15.906], [1.845, 1.586, 6.314], [8.961, 6.913, 11.516], [5.596, 4.886, 7.358], [4.11, 3.172, 11.181], [6.363, 9.766, 9.349], [3.397, 1.702, 5.904], [0.857, 9.006, 12.478], [3.217, 5.222, 8.097], [0.969, 8.95, 7.972], [6.674, 5.241, 5.097], [6.772, 7.352, 23.209], [4.47, 2.022, 19.973], [10.728, 5.614, 23.582], [10.179, 6.056, 16.307], [8.618, 3.331, 13.706], [1.555, 2.414, 19.603], [2.67, 9.11, 23.63], [5.475, 9.101, 23.579], [2.989, 3.854, 21.806], [0.27, 3.865, 21.619], [1.639, 8.218, 19.179], [7.888, 2.86, 15.83], [2.671, 5.604, 23.624], [8.245, 0.355, 21.818], [6.771, 0.353, 23.206], [7.917, 9.106, 23.636], [1.572, 0.497, 19.582], [0.276, 0.356, 21.622], [3.432, 9.536, 15.735], [10.721, 2.117, 23.573], [2.995, 0.355, 21.814], [3.152, 0.44, 18.348], [5.526, 7.346, 21.621], [8.248, 7.359, 21.825], [3.686, 0.8, 16.46], [8.476, 9.313, 12.342], [4.158, 9.064, 19.957], [5.518, 3.851, 21.613], [2.665, 2.109, 23.624], [1.482, 3.647, 12.577], [5.178, 0.196, 19.406], [6.939, 9.56, 19.436], [6.893, 1.203, 16.425], [0.278, 7.371, 21.63], [10.528, 8.712, 15.073], [8.242, 3.861, 21.813], [4.109, 5.604, 22.096], [7.912, 2.106, 23.624], [9.36, 5.609, 22.109], [1.521, 3.858, 23.202], [3.875, 7.658, 15.727], [5.524, 0.348, 21.618], [10.576, 0.35, 18.43], [5.474, 5.597, 23.574], [3.48, 7.334, 19.014], [5.298, 6.741, 14.679], [10.384, 7.384, 19.531], [6.908, 8.651, 17.668], [5.47, 2.104, 23.572], [8.139, 10.364, 17.302], [5.028, 7.739, 17.533], [1.527, 7.359, 23.212], [1.522, 0.358, 23.207], [4.064, 5.72, 19.853], [4.111, 9.105, 22.101], [7.917, 5.602, 23.634], [9.355, 2.11, 22.099], [7.147, 4.736, 17.919], [10.727, 9.117, 23.593], [4.105, 2.105, 22.095], [6.872, 1.716, 18.721], [10.356, 3.254, 14.726], [2.694, 4.996, 14.708], [10.571, 3.76, 19.565], [5.222, 1.263, 15.031], [6.767, 3.854, 23.201], [8.733, 0.337, 19.226], [9.364, 9.11, 22.113], [2.996, 7.357, 21.818], [8.5, 4.577, 16.6], [2.677, 2.147, 15.263], [7.502, 10.596, 14.814], [7.22, 0.419, 12.879], [0.341, 6.586, 13.443], [9.522, 7.858, 16.285], [8.875, 1.574, 12.842], [1.397, 0.981, 12.923], [5.528, -0.165, 17.3], [10.065, 3.762, 17.574], [1.282, 2.37, 14.048], [5.746, 8.983, 12.772], [8.982, 7.799, 18.036], [9.547, 5.568, 20.017], [1.232, 5.444, 18.784], [2.175, 5.787, 13.001], [6.516, 5.976, 12.194], [2.698, 6.662, 17.024], [9.297, 2.176, 19.985], [9.525, 9.154, 20.092], [4.764, 3.079, 14.282], [1.364, 5.006, 16.812], [7.907, 5.266, 14.676], [5.676, 3.474, 18.941], [5.08, 2.597, 17.124], [7.134, 7.028, 13.91]]}, "run_times": ["melt and quench of 2 cells with the learned potential PET-MAD, 64 runs (167 atoms): 2,151 to 11,276 s each on 4 vCPUs (AMD EPYC, Intel Xeon).", "r²SCAN relaxation, 127 runs (167 atoms): 520 to 3,984 s each on 16 vCPUs (AMD EPYC, Intel Xeon).", "HSE06 single point, 4 runs (167 atoms): 663 to 1,108 s each on 16 vCPUs (AMD EPYC, Intel Xeon)."]}